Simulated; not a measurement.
{"step": "AlH2* + CuCl* → AlH2Cl* + Cu*", "face": "Cu(111)", "about": "Part of a network of reactions for the thermal atomic layer deposition of Cu on itself. The slab was cut from the crystal at rev-vdW-DF2's lattice (a = 3.608 Å), and is 6.2 Å thick, with its lowest 50% of atoms held. In rev-vdW-DF2's tests of this slab with Cl, CO and an adatom, a finer k-mesh than the energies' moved an energy of adsorption by up to 0.02 eV (1.4%), a wider cell (where the site was the same) by 0.03 eV (2.2%), and more held layers by 0.04 eV (3.0%), where the percentages are of those energies' mean size.", "method": "Plane-wave PAW DFT in our DFT code. rev-vdW-DF2 made the structures and vibrations, from starts that learned potentials proposed, and r²SCAN+rVV10, optB88-vdW and RPBE are single points on those structures. optB88-vdW is close kin to rev-vdW-DF2, so their agreement shows little, and RPBE has no dispersion, so it binds large fragments too weakly. A star marks what is adsorbed. Each fragment is alone in its cell on a clean face, where a film that grows is crowded and rough. Energies are electronic, with no zero-point energy unless they say so. The slab is Cu64, with its lowest 32 atoms held, in a cell of 0.90 nm² by 22.5 Å, with a dipole correction. Its k-mesh is 2×2 shifted for structures and 4×4 shifted for energies, which are extrapolated from a Gaussian smearing of 0.2 eV. Each energy had a search for lower electronic states. rev-vdW-DF2's also tested for a magnet, and the other methods have spin only where it found one. Wavenumbers are with the slab held still, so by the reduced mass the stretch of a bond to one of its atoms is too low, by up to about half where that atom is much the lighter. Reactants and products are each at their lowest found, and apart, from runs that aren't among those timed here. For a metal complex that any cycle doses, a whole silane, H2, O2, O3 and N2O, that is only among the forms in which it lands from the gas. Atoms count as bonded within 1.22 times the sum of their covalent radii plus 0.1 Å, and hollows of different stacking aren't told apart.", "search": "The learned potential PET-MAD began 36 scans and 80 guesses with the bonds half made, and refined the lowest, which it also tried at 24 other places. Another learned potential climbed from 32 copies of the lowest tops. DFT tried 3 of the lowest paths, and a lower one may exist. Moves between sites and conformers are taken to be faster than the step. One calculator jumped between all these structures, which is the likely cause of any warning on its trajectory's energy.", "known_errors": ["Against 15 barriers of small molecules on Ru, Rh, Ir and NiAl, derived from measurements (three are those of functionals that match molecular beams, one of them RPBE), the mean absolute error was 0.41 eV (46% of the mean size) in rev-vdW-DF2, 0.50 (55%) in r²SCAN+rVV10, 0.35 (39%) in optB88-vdW and 0.16 (18%) in RPBE. On average rev-vdW-DF2 put the 7 from the gas 0.56 eV (77%) too low, the 5 splittings on the surface 0.29 eV (31%) too low and the 3 recombinations 0.28 eV (22%) too high. In rev-vdW-DF2, 29 differences between them of over 0.2 eV (0.87 on average) were 58% off, and 86% had the right sign. So rev-vdW-DF2 missed our pass mark (0.2 eV and 25%, with differences under 50% off and 85% right in sign). RPBE met it. Trends between faces are barely tested. No measured case had a halogen, a precursor or a large ligand, or was on Mo or a silicide.", "In all 26 whole reactions that were checked against tabulated enthalpies (of metal halides, carbonyls and RuO₄), all four methods put the way from the gaseous precursor to the film too far uphill, by a mean 1.6 to 1.9 eV a molecule (47% to 57% of the mean size). Their spread doesn't show this error, and how it's shared among the steps is unknown.", "A random 162 steps were searched again on PET-MAD alone, about three times as hard and from another seed. In rev-vdW-DF2 its top was over 0.1 eV lower (about 14% of a typical barrier) in 24, and that much higher in 11. Only 10 of the lower ones were converged saddles that lead to the products, and those were at most 0.5 eV lower.", "As a test of the program alone, VASP made r²SCAN+rVV10 single points on the same structures for 1099 steps of smaller fragments without spin. Its barriers differed from our DFT code's by a mean 0.004 eV (0.6% of their mean size), and by at most 0.03."], "outcome": "The top is a saddle that was converged on DFT's forces, with a negative curvature along its mode. DFT relaxations from its two sides gave the structures before and after it. Those could stop at 0.05 eV/Å, so either may be a shelf and no true minimum. It's the highest point of a path of several stages, not all of which DFT followed.", "top_above_the_reactants_eV": {"rev-vdW-DF2": -0.11, "r²SCAN+rVV10": -0.08, "optB88-vdW": -0.11, "RPBE": -0.26, "range": "0.18 eV, 129% of their mean size (0.03 eV without RPBE)"}, "reaction_energy_eV": {"rev-vdW-DF2": -0.39, "r²SCAN+rVV10": -0.36, "optB88-vdW": -0.38, "RPBE": -0.55, "range": "0.19 eV, 45% of their mean size (0.03 eV without RPBE)", "signs": "agree"}, "rates": {"about": "By transition-state theory, at kT/h over the highest in free energy of the top and the two sides, with no tunnelling, diffusion or count of equivalent paths. Where two fragments meet, a constant is per site, and is to be multiplied by both coverages. The adsorbate's atoms vibrate harmonically on a rigid slab, with imaginary modes and those under 50 cm⁻¹ raised to that, which understates the entropy of what is loosely bound.", "°C": [200, 300, 400], "forward": {"rev-vdW-DF2_zero_point_change_to_the_top_eV": 0.0, "rev-vdW-DF2_prefactor_over_the_top_at_300_°C_per_s": "2.2e+12", "log10_rate_constant_per_s": {"rev-vdW-DF2": [13.0, 13.1, 13.1], "r²SCAN+rVV10": [13.0, 13.0, 12.9], "optB88-vdW": [13.0, 13.1, 13.1], "RPBE": [13.0, 13.1, 13.1], "range": [0.0, 0.1, 0.2], "range_without_RPBE": [0.0, 0.1, 0.2]}}, "backward": {"rev-vdW-DF2_zero_point_change_to_the_top_eV": -0.03, "rev-vdW-DF2_prefactor_over_the_top_at_300_°C_per_s": "3.2e+12", "log10_rate_constant_per_s": {"rev-vdW-DF2": [9.2, 10.1, 10.6], "r²SCAN+rVV10": [9.6, 10.3, 10.7], "optB88-vdW": [9.3, 10.1, 10.7], "RPBE": [7.5, 8.6, 9.4], "range": [2.1, 1.7, 1.3], "range_without_RPBE": [0.4, 0.2, 0.1]}}}, "in_rev-vdW-DF2": {"apart": {"AlH2*": "Al to 3 Cu; H to 1 Cu", "CuCl*": "Cu to 3 Cu; Cl to 1 Cu", "AlH2Cl*": "Al to 3 Cu; H to 1 Cu (×2)", "Cu*": "Cu to 3 Cu"}, "along_the_path": {"before": {"eV_against_the_top_on_the_structures_mesh": -0.23, "parting_Cu4–Cl5_Å": 2.22, "forming_Al1–Cl5_Å": 4.63, "bonded": "Al to 3 Cu; H to 1 Cu; Cu to 3 Cu; Cl to 1 Cu"}, "top": {"eV_against_the_top_on_the_structures_mesh": 0.0, "parting_Cu4–Cl5_Å": 2.09, "forming_Al1–Cl5_Å": 3.96, "bonded": "Al to 3 Cu; H to 1 Cu; Cu to 3 Cu"}, "after": {"eV_against_the_top_on_the_structures_mesh": -0.58, "parting_Cu4–Cl5_Å": 2.24, "forming_Al1–Cl5_Å": 2.27, "bonded": "Al to 3 Cu; H to 1 Cu; Cu to 3 Cu"}}, "at_the_top": {"bonds_to_the_slab_Å": {"Al1–Cu(s)": [2.45, 2.46, 2.58], "H3–Cu(s)": [1.62], "Cu4–Cu(s)": [2.43, 2.44, 2.46]}, "own_bonds_Å": {"Al1–H2": 1.58, "Al1–H3": 1.8, "Al1–Cu4": 2.53, "Cu4–Cl5": 2.09}, "bader_charge_e": 0.26, "bader_charges_e": {"Al1": 1.86, "H2": -0.65, "H3": -0.5, "Cu4": 0.07, "Cl5": -0.52}, "work_function_eV": {"clean": 5.02, "with_it": 5.88}, "d_band_centre_of_the_bonded_atoms_when_clean_eV": -2.44, "largest_move_of_a_slab_atom_Å": 0.1, "wavenumbers_cm-1": "34i 20 71 84 126 141 183 259 329 362 388 414 1006 1388 1889", "structure_Å": "Al1 0.00 0.00 2.01; H2 -0.57 0.28 3.46; H3 1.36 1.13 1.66; Cu4 1.20 -2.23 1.93; Cl5 2.43 -2.72 3.55; Cu(s) 1.23 0.88 0.07; Cu(s) -0.11 -1.43 0.02; Cu(s) -1.39 0.80 -0.01; Cu(s) 2.48 -1.40 0.00; Cu(s) 1.18 -3.64 -0.05"}}, "notes": ["In rev-vdW-DF2, r²SCAN+rVV10, optB88-vdW, RPBE the top lies below the reactants or the products, so the barrier is only the rise to the higher of those."], "notes_on_the_results": {"doubts": ["The minimum just before the top, with the reactants side by side, lies 0.31 eV below them apart, so the barrier from there is that much higher."]}, "run_times": ["a search for a fragment's poses with the learned potential PET-MAD (67 atoms): 222 s on 16 vCPUs (Intel Xeon).", "a search for a step's saddles with the learned potential PET-MAD (69 atoms): 2,698 s on 16 vCPUs (AMD EPYC).", "rev-vdW-DF2 search for a saddle and its ends in our DFT code, with the learned potential PET-MAD choosing the steps (69 atoms): 1,360 s on 16 vCPUs (Intel Xeon).", "rev-vdW-DF2 relaxation of a slab in our DFT code (64 atoms): 33 s on 16 vCPUs (AMD EPYC).", "rev-vdW-DF2 single point on a slab in our DFT code, with a search for lower electronic states, 3 runs (64 to 69 atoms): 61 to 504 s each on 16 vCPUs (AMD EPYC, Intel Xeon).", "r²SCAN+rVV10 single point on a slab in our DFT code, with a search for lower electronic states, 2 runs (64 to 69 atoms): 156 to 227 s each on 16 vCPUs (AMD EPYC, Intel Xeon).", "optB88-vdW single point on a slab in our DFT code, with a search for lower electronic states, 2 runs (64 to 69 atoms): 51 to 244 s each on 16 vCPUs (AMD EPYC, Intel Xeon).", "RPBE single point on a slab in our DFT code, with a search for lower electronic states, 2 runs (64 to 69 atoms): 42 to 102 s each on 16 vCPUs (AMD EPYC, Intel Xeon).", "searches for saddles and their ends with a learned potential, and not DFT (69 atoms): 19 s on one shared H100.", "rev-vdW-DF2 force constants of an adsorbate by finite differences in our DFT code (69 atoms): 357 s on 16 vCPUs (AMD EPYC)."]}